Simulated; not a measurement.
{"formula": "SrBiCoRuO6", "space_group": "Pc", "property": "a calculation that gave no result", "of": {"calculation": "magnetocrystalline anisotropy", "settings": {"functional": "r2SCAN", "self-consistent": false}}, "method": {"name": "magnetocrystalline anisotropy, for the crystal as relaxed in r²SCAN+U (U = 2.3 eV on Co)", "program": "dft"}, "notes": ["The remaining notes are on the crystal's structure and ground state.", "The magnetic orders were compared without spin–orbit coupling, which is strong on Ru, and can change which is lowest.", "r²SCAN+U can choose the wrong magnetic order, or give one to a crystal that really has none."], "caution": "The crystal's structure or ground state is in some doubt; see the notes after the results.", "structure": {"cell": {"a": 5.672, "b": 5.564, "c": 9.691, "beta": 125.78}, "sites": [["Sr", "2a", 0, 0.2363, 0], ["Bi", "2a", 0.484, 0.2022, 0.4968], ["Co", "2a", 0.7478, 0.2644, 0.2493], ["Ru", "2a", 0.2445, 0.2584, 0.7467], ["O", "2a", 0.0314, 0.4689, 0.7906], ["O", "2a", 0.074, 0.0316, 0.2872], ["O", "2a", 0.4375, 0.4849, 0.2229], ["O", "2a", 0.4717, 0.0332, 0.7007], ["O", "2a", 0.559, 0.1964, 0.9913], ["O", "2a", 0.9258, 0.2382, 0.5075]], "relaxed_in": "r²SCAN+U (U = 2.3 eV on Co)", "starting_structure": "a calculated one from the Materials Project"}, "ground_state": {"method": "r²SCAN+U", "program": "dft", "energy_above_hull_meV_per_atom": 10, "magnetic_order": "antiferromagnetic"}, "notes_on_the_results": {"notes": ["The anisotropy is not settled, since the spins' response to spin–orbit coupling comes out unstable. An unstable response may be the method's fault, or the calculated collinear order may be no minimum.", "The remaining notes are on the crystal's structure and ground state.", "The crystal's relaxation moved far from the starting structure.", "The crystal has moments on Ru, which has no U, and in our tests on such compounds the gap in r²SCAN+U was typically a third of HSE06's."]}, "run_times": {"this_calculation": ["r²SCAN single point with force-theorem magnetic anisotropy, stopped by an error, 3 runs (20 atoms, 32 k-points, spin-polarised): 2.0 to 3.1 min each on 16 vCPUs (AMD EPYC), summing to 7.8 min."]}}